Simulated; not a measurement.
{"material": "amorphous SiO₂/largely crystalline HfO₂ with an oxide layer of Tm", "family": "dipole layers between amorphous silica and largely crystalline hafnia", "design": {"dopant": "Tm", "codopant": null, "share": 50}, "added_cations_1e14_per_cm2": {"Tm": 7.26}, "method": "Learned potentials made this structure. NEP89 quenched the two films, and PET-MAD relaxed them, and then, with every mass set to 25 u, melted the middle of the stack at 5000 K, held it at 3200 K for 4.5 ps, cooled it to 1400 K in 9 ps and then to 100 K, and relaxed it. r²SCAN in our DFT code at 500 eV (PAW, Γ point, dipole correction) then relaxed it for up to 12 steps, towards 0.12 eV/Å. Atoms tagged 0 stayed where the potentials put them, and those tagged 2 moved as one body. The undoped stacks' and crystalline oxides' values were calculated beforehand in our DFT code, with the same PAW files. A threshold shift is the vacuum step of a blank, which is the same stack with a layer of HfO₂, less this stack's. The learned potential is poor for open 4f shells, so it melted Lu in place of Tm, and only the DFT relaxation tells the two apart. There Tm is trivalent, with its 4f electrons held in the core, so their levels are left out of the gap.", "check_against_measurements": "This method missed its check: for six elements, differences between mean shifts were 0.32 V off, where 0.25 was allowed and predicting no change gives 0.44. That supports a large change's direction, and not its size. The other quantities are unchecked. No measured shift was compared for Tm.", "limits": "There is no silicon channel, gate metal or fixed charge, and the layer was put at the interface by hand. The potentials have no explicit long-range electrostatics. PET-MAD's energies favour large dipoles more than r²SCAN's do, so it probably exaggerates differences between layers. The slab's free faces can set its gap. The melt's height is fixed by an assumed volume for each oxide, which the added thickness mostly repeats.", "note": "This is one small glass. Its step scatters from glass to glass by 0.6 to 1.2 V, depending on the layer, so only the mean of many is a prediction. A state's shares are as our DFT code divides it among the atoms, and another division would give other shares.", "caution": "Some of these results are doubtful; see the notes after them.", "zero_of_the_shifts": "The blank only adds HfO₂ to HfO₂, which should shift nothing, yet its vacuum step lies 0.26 ± 0.05 V from that of the stack with no layer, for an unknown cause. So the zero of these shifts is unsure by about that much, and those from the blank were mostly more negative than the measured ones.", "threshold_shift_of_all_cells_V": {"mean": -0.266, "standard_error": 0.083, "cells": 126, "mean_from_the_stack_with_no_layer": -0.01}, "r2SCAN": {"vacuum_step_hafnia_less_silica_eV": -2.047, "slab_gap_eV": 3.807, "highest_filled_state_shares": {"Si": 0.02, "O": 0.95, "Hf": 0.0, "Tm": 0.03}, "lowest_empty_state_shares": {"Si": 0.0, "O": 0.47, "Hf": 0.52, "Tm": 0.0}, "threshold_shift_V": -0.355, "largest_force_left_eV_per_angstrom": 0.26, "dopants": {"Tm": {"effective_coordination_number": 4.86, "oxygen_bond_angstrom": 2.2, "share_of_its_oxygens_on_Si": 0.74, "share_of_its_oxygens_on_Hf": 0.33}}, "Si_O_Si_bridges": 36, "oxygens_on_one_Si": 24, "O_O_bonds": 0}, "structure_from_the_learned_potentials": {"cell_angstrom": [10.5, 10.5, 29.0], "elements": "Si O O O O O Si Si Si O O Si O O O O Si O Si O O Si Si O O O Si O O Si O O Si Si O Si O Si O O Si Si Si O O O O O Si O O O O O O O O O Si O O O Si O Si O Si O O O Si O Hf Hf Hf O O O O O O O O O O O O Hf Hf Hf O O Hf Hf Hf O Hf Hf O Hf Hf O O O O O Hf O O O Hf Hf O Hf O O O Hf O Hf O O O O O O O O Hf O O O O O O Hf Hf Hf O Hf O O O O O O Tm O O Tm O Tm O O Tm O Tm O Tm O O Tm O Tm", "tags": "11100010111010010101100000010100011110001100100101010010101101101001010122221122211221111112112221212121112211112111221221111222221221212221112211111111111111111111", "positions_angstrom": [[5.891, 7.324, 12.181], [8.768, 5.27, 9.84], [5.033, 9.604, 9.981], [1.648, 9.165, 5.52], [3.771, 7.743, 5.143], [7.476, 1.032, 5.784], [1.032, 0.198, 14.826], [8.667, 5.42, 8.197], [4.064, 5.673, 16.441], [8.074, 0.502, 12.357], [6.634, 3.908, 10.654], [5.131, 8.196, 5.93], [4.533, 10.312, 15.685], [7.151, 5.95, 8.077], [3.136, 3.356, 7.086], [3.381, 7.641, 9.754], [9.757, 3.975, 6.174], [4.38, 7.954, 12.012], [4.71, 3.02, 7.058], [1.398, 1.166, 16.041], [2.093, 4.184, 9.311], [0.182, 9.459, 6.136], [2.316, 7.725, 5.839], [6.136, 0.165, 7.806], [9.752, 8.157, 5.799], [8.655, 4.036, 7.363], [6.038, 0.501, 6.246], [1.671, 0.76, 13.44], [9.465, 2.635, 5.369], [2.609, 3.774, 10.805], [4.958, 1.707, 6.12], [1.26, 6.576, 5.42], [10.224, 6.617, 5.984], [8.134, 8.35, 16.243], [7.399, 7.602, 17.461], [5.584, 2.81, 10.125], [6.563, 6.48, 10.951], [5.891, 5.716, 7.088], [1.317, 1.88, 8.387], [0.708, 3.971, 6.891], [6.293, 10.449, 9.438], [7.599, 5.204, 11.013], [0.189, 0.71, 8.546], [9.818, 6.382, 7.556], [5.612, 6.316, 13.404], [0.458, 9.828, 7.712], [9.933, 0.17, 5.421], [6.226, 1.345, 10.286], [9.016, 1.282, 6.137], [1.702, 2.609, 11.468], [6.062, 6.858, 5.914], [10.392, 0.506, 10.069], [9.345, 1.273, 7.758], [4.539, 5.926, 7.979], [9.502, 8.968, 12.055], [2.402, 7.455, 7.449], [6.897, 8.582, 12.408], [9.585, 5.311, 5.246], [8.014, 9.531, 11.666], [4.118, 2.92, 10.892], [4.741, 8.423, 7.5], [2.759, 9.891, 11.22], [4.839, 1.193, 14.839], [5.104, 2.772, 8.602], [3.832, 8.838, 10.736], [5.697, 9.625, 5.423], [1.774, 3.389, 7.956], [2.853, 5.142, 11.552], [5.662, 4.224, 6.488], [1.557, 9.144, 14.998], [3.788, 7.325, 8.256], [7.602, 9.686, 10.064], [4.374, 4.491, 23.418], [7.874, 9.743, 23.436], [6.123, 1.826, 22.321], [7.874, 0.711, 22.043], [2.083, 10.2, 19.806], [7.966, 5.075, 17.041], [6.125, 8.449, 23.805], [4.374, 3.238, 21.833], [7.877, 8.492, 21.85], [9.941, 0.032, 14.438], [9.377, 1.568, 20.236], [6.121, 5.638, 23.85], [6.12, 0.392, 23.857], [3.521, 4.289, 19.268], [6.186, 1.957, 20.297], [2.018, 3.133, 15.698], [3.344, 8.896, 19.541], [9.866, 4.222, 17.543], [5.018, 0.978, 13.282], [4.374, 0.71, 22.036], [6.643, 3.423, 16.686], [7.696, 6.205, 18.862], [4.373, 9.745, 23.432], [0.873, 0.712, 22.036], [0.873, 4.492, 23.423], [7.819, 3.032, 19.716], [4.376, 8.49, 21.849], [4.389, 2.633, 19.592], [7.872, 4.49, 23.421], [10.498, 6.076, 17.874], [2.623, 0.395, 23.854], [4.563, 9.461, 18.093], [10.182, 10.003, 18.97], [2.923, 7.038, 20.203], [2.625, 7.08, 22.33], [9.62, 3.199, 23.796], [0.002, 3.932, 15.684], [3.553, 6.78, 15.347], [0.806, 1.269, 19.478], [0.124, 8.002, 18.212], [9.626, 8.451, 23.806], [8.546, 9.77, 20.09], [6.202, 6.899, 20.144], [8.187, 2.603, 17.786], [7.874, 5.966, 22.038], [9.623, 1.829, 22.325], [1.971, 4.118, 13.988], [9.625, 7.082, 22.331], [2.625, 5.639, 23.851], [2.92, 4.579, 16.691], [2.639, 1.959, 20.187], [9.086, 7.732, 19.699], [2.079, 8.333, 17.968], [2.625, 3.199, 23.788], [0.869, 3.238, 21.839], [9.624, 0.394, 23.857], [2.624, 1.828, 22.319], [7.873, 3.239, 21.836], [5.26, 2.006, 17.837], [9.623, 5.639, 23.851], [0.875, 5.963, 22.037], [8.243, 7.455, 14.864], [0.874, 8.489, 21.849], [4.483, 5.882, 19.628], [0.873, 9.746, 23.432], [6.124, 7.081, 22.329], [6.122, 3.197, 23.79], [6.003, 0.118, 17.29], [4.394, 6.576, 17.775], [5.457, 4.958, 15.963], [4.375, 5.964, 22.032], [2.624, 8.451, 23.803], [8.93, 4.678, 19.512], [9.746, 8.529, 16.534], [7.194, 5.586, 14.494], [7.42, 9.788, 16.046], [7.153, 10.204, 18.922], [8.181, 1.441, 14.22], [0.64, 2.75, 18.194], [10.336, 4.411, 13.575], [8.275, 5.173, 12.518], [7.62, 3.528, 14.926], [3.251, 8.696, 16.233], [6.279, 4.431, 19.071], [2.745, 6.033, 13.371], [9.648, 2.511, 13.128], [3.262, 1.184, 12.121], [0.687, 6.498, 13.512], [3.795, 2.351, 15.17], [10.126, 8.236, 13.96], [6.299, 1.554, 15.602], [10.407, 0.878, 12.057]]}, "structure_after_r2SCAN": {"cell_angstrom": [10.5, 10.5, 29.0], "elements": "Si O O O O O Si Si Si O O Si O O O O Si O Si O O Si Si O O O Si O O Si O O Si Si O Si O Si O O Si Si Si O O O O O Si O O O O O O O O O Si O O O Si O Si O Si O O O Si O Hf Hf Hf O O O O O O O O O O O O Hf Hf Hf O O Hf Hf Hf O Hf Hf O Hf Hf O O O O O Hf O O O Hf Hf O Hf O O O Hf O Hf O O O O O O O O Hf O O O O O O Hf Hf Hf O Hf O O O O O O Tm O O Tm O Tm O O Tm O Tm O Tm O O Tm O Tm", "tags": "11100010111010010101100000010100011110001100100101010010101101101001010122221122211221111112112221212121112211112111221221111222221221212221112211111111111111111111", "positions_angstrom": [[6.031, 7.258, 12.164], [8.809, 5.225, 9.816], [5.248, 9.29, 9.949], [1.648, 9.165, 5.52], [3.771, 7.743, 5.143], [7.476, 1.032, 5.784], [1.372, 0.119, 14.742], [8.667, 5.42, 8.197], [4.362, 5.619, 16.573], [8.253, 0.47, 12.44], [6.722, 3.784, 10.61], [5.131, 8.196, 5.93], [4.918, 10.168, 15.588], [7.151, 5.95, 8.077], [3.136, 3.356, 7.086], [3.353, 7.616, 9.763], [9.757, 3.975, 6.174], [4.462, 7.797, 12.016], [4.71, 3.02, 7.058], [1.885, 0.88, 16.061], [2.089, 4.21, 9.301], [0.182, 9.459, 6.136], [2.316, 7.725, 5.839], [6.136, 0.165, 7.806], [9.752, 8.157, 5.799], [8.655, 4.036, 7.363], [6.038, 0.501, 6.246], [1.943, 0.894, 13.436], [9.465, 2.635, 5.369], [2.567, 3.849, 10.801], [4.958, 1.707, 6.12], [1.26, 6.576, 5.42], [10.224, 6.617, 5.984], [8.513, 8.188, 16.15], [7.96, 7.462, 17.47], [5.559, 2.807, 10.114], [6.592, 6.379, 10.914], [5.891, 5.716, 7.088], [1.317, 1.88, 8.387], [0.708, 3.971, 6.891], [6.301, 10.4, 9.446], [7.65, 5.117, 10.981], [0.189, 0.71, 8.546], [9.818, 6.382, 7.556], [5.786, 6.269, 13.422], [0.458, 9.828, 7.712], [9.933, 0.17, 5.421], [5.868, 1.226, 10.376], [9.016, 1.282, 6.137], [1.685, 2.708, 11.544], [6.062, 6.858, 5.914], [10.444, 0.496, 10.076], [9.345, 1.273, 7.758], [4.539, 5.926, 7.979], [9.623, 8.921, 12.037], [2.402, 7.455, 7.449], [6.992, 8.555, 12.328], [9.585, 5.311, 5.246], [8.15, 9.537, 11.672], [4.116, 3.134, 10.902], [4.741, 8.423, 7.5], [3.043, 9.926, 11.247], [5.176, 1.146, 14.94], [5.104, 2.772, 8.602], [3.963, 8.74, 10.745], [5.697, 9.625, 5.423], [1.774, 3.389, 7.956], [2.51, 5.182, 11.644], [5.662, 4.224, 6.488], [1.895, 9.053, 14.698], [3.788, 7.325, 8.256], [7.708, 9.85, 10.088], [4.848, 4.274, 23.418], [8.348, 9.526, 23.436], [6.598, 1.61, 22.321], [8.348, 0.494, 22.044], [2.478, 9.981, 19.603], [8.28, 4.889, 16.982], [6.6, 8.232, 23.805], [4.849, 3.021, 21.833], [8.352, 8.276, 21.851], [10.278, -0.023, 14.383], [9.86, 1.37, 20.203], [6.596, 5.421, 23.851], [6.595, 0.175, 23.857], [4.067, 4.022, 19.222], [6.663, 1.746, 20.317], [2.423, 3.022, 15.849], [3.615, 8.547, 19.303], [10.175, 3.999, 17.35], [5.183, 1.165, 13.358], [4.848, 0.494, 22.036], [6.883, 3.292, 16.74], [8.209, 5.979, 18.819], [4.848, 9.528, 23.433], [1.348, 0.495, 22.037], [1.348, 4.275, 23.423], [8.287, 2.809, 19.673], [4.85, 8.273, 21.85], [4.824, 2.345, 19.636], [8.347, 4.274, 23.422], [10.581, 5.925, 17.757], [3.098, 0.178, 23.854], [4.873, 9.26, 17.967], [10.527, 9.816, 18.849], [3.365, 6.778, 20.231], [3.1, 6.864, 22.33], [10.095, 2.982, 23.796], [0.447, 3.706, 15.546], [3.891, 6.748, 15.477], [1.236, 1.079, 19.33], [0.373, 7.838, 18.061], [10.101, 8.234, 23.807], [8.962, 9.572, 20.068], [6.71, 6.625, 20.154], [8.588, 2.44, 17.707], [8.349, 5.749, 22.038], [10.097, 1.612, 22.325], [2.669, 3.981, 14.107], [10.1, 6.865, 22.331], [3.1, 5.422, 23.851], [3.15, 4.59, 16.814], [3.029, 1.731, 20.175], [9.546, 7.553, 19.705], [2.339, 8.034, 17.82], [3.099, 2.982, 23.789], [1.344, 3.022, 21.839], [10.099, 0.177, 23.858], [3.098, 1.611, 22.32], [8.348, 3.022, 21.836], [5.691, 1.735, 17.918], [10.098, 5.422, 23.851], [1.35, 5.747, 22.037], [8.526, 7.304, 14.772], [1.348, 8.272, 21.849], [4.971, 5.627, 19.706], [1.348, 9.529, 23.432], [6.599, 6.864, 22.33], [6.597, 2.98, 23.79], [6.38, -0.11, 17.275], [4.772, 6.452, 17.927], [5.72, 4.868, 16.048], [4.85, 5.747, 22.032], [3.098, 8.234, 23.803], [9.396, 4.432, 19.472], [10.149, 8.404, 16.31], [7.468, 5.416, 14.425], [7.773, 9.608, 15.997], [7.544, 9.986, 18.925], [8.515, 1.412, 14.31], [1.089, 2.586, 18.032], [11.192, 4.167, 13.232], [8.314, 5.084, 12.453], [7.78, 3.395, 14.96], [3.468, 8.726, 16.098], [6.759, 4.203, 19.034], [3.237, 6.015, 13.433], [9.882, 2.52, 13.148], [3.528, 1.262, 12.099], [1.106, 6.356, 13.637], [4.27, 2.288, 15.602], [10.446, 8.08, 13.884], [6.667, 1.367, 15.669], [10.578, 0.84, 12.076]]}, "notes_on_the_results": {"known_limit": "Where our DFT code holds a lanthanide's 4f shell in the core, it uses pslibrary's PAW files with an added f projector. That projector was set by agreement with VASP, so a repeat in VASP isn't wholly independent. "}, "run_times": ["melt and quench of 2 cells with the learned potential PET-MAD, 64 runs (164 atoms): 2,026 to 4,630 s each on 4 vCPUs (AMD EPYC, Intel Xeon).", "r²SCAN relaxation in our DFT code, 127 runs (164 atoms): 117 to 1,345 s each on 16 vCPUs (AMD EPYC, Intel Xeon).", "HSE06 single point in our DFT code, 4 runs (164 atoms): 503 to 930 s each on 16 vCPUs (AMD EPYC, Intel Xeon)."]}